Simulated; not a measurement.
{"formula": "PuAl3", "space_group": "R-3m", "property": "magnetic ground state among collinear orders", "method": {"name": "r²SCAN", "program": "dft", "known_error": "On compounds of Ce, Yb and the actinides in our tests, it told rightly whether a magnet has a net moment or is an antiferromagnet in 29 of 41, and gave moments to 30 of 43 that have no magnetic order."}, "notes": ["The moments are spins alone, and a site's is that within a sphere whose radius is about 0.4 of its atom's shortest bond.", "A label such as Pu1 counts that element's sites, in the structure's order.", "The values with spin–orbit coupling rest on a further run, with no atom moved and the spins started along c. All the others leave it out.", "A partly filled 5f shell has several states in r²SCAN, and a calculation can end in one that is up to 0.1 eV per atom above the lowest, with another gap and another ranking of the magnetic orders. In our tests, r²SCAN's volumes for metals with moments on plutonium ran from 6% too small to 10% too large.", "The moments on plutonium are the spins alone, without the orbital moment, which opposes the spin and is usually as large or larger. The real moments on plutonium, and their order, may be quite different, and in many such metals they vanish. With five 5f electrons plutonium's real moment is about 1 μB at most, and with six it is zero, so a larger spin here doesn't mean a larger real moment.", "The fillings of the 5f orbitals in these states weren't compared, so some of the difference between them may not be a coupling of the spins.", "DFT can miss strong correlation in the 5f bands of plutonium, so the real states at the Fermi level may be quite different.", "r²SCAN can give a metal moments that are too large, or that the real one lacks, and can choose the wrong order."], "caution": "Some of these results are doubtful; see the notes after them.", "structure": {"cell": {"a": 6.128, "c": 21.294}, "sites": [["Pu", "3a", 0, 0, 0], ["Pu", "6c", 0, 0, 0.2192], ["Al", "9e", 0.5, 0, 0], ["Al", "18h", 0.1522, 0.8478, 0.556]], "relaxed_in": "r²SCAN", "starting_structure": "a calculated one from the Materials Project"}, "values": {"magnetic_order": "antiferromagnetic", "kind_of_order_is_decided_in_this_method": true, "net_moment_μB_per_formula_unit": 0.0, "site_moments_μB": {"Pu1": [4.99, -4.99], "Pu2": [4.89, -4.89]}, "with_spin_orbit": {"sizes_of_spin_moments_μB": {"Pu": 4.68}}, "without_it_on_the_same_k_points": {"sizes_of_spin_moments_μB": {"Pu": 4.92}}, "list_of_orders": [{"order": "the ground state's order (spins opposed in 2/3 of the Pu2–Pu2 pairs at 4.19 Å and 2/3 of the Pu1–Pu2 pairs at 4.31 Å)", "energy_meV_per_magnetic_atom": -109}, {"order": "spins opposed in all of the Pu2–Pu2 pairs at 4.19 Å and all of the Pu1–Pu2 pairs at 4.31 Å", "energy_meV_per_magnetic_atom": -93}, {"order": "spins opposed in 1/3 of the Pu2–Pu2 pairs at 4.19 Å and 2/3 of the Pu1–Pu2 pairs at 4.31 Å", "energy_meV_per_magnetic_atom": -88}, {"order": "parallel spins", "energy_meV_per_magnetic_atom": 0}]}, "ground_state": {"method": "r²SCAN", "program": "dft", "energy_above_hull_meV_per_atom": 4}, "notes_on_the_results": {"notes": ["By their coarse meshes of k-points, the list's energies can be several meV off.", "Spins are opposed in 2/3 of the Pu2–Pu2 pairs at 4.19 Å and in 2/3 of the Pu1–Pu2 pairs at 4.29 Å. The spins form alternating (110) layers, 3.1 Å apart.", "This is the lowest state found from ten collinear starts. The list's distances and energies, per Pu, are from rougher runs with fewer k-points, on the structure relaxed from parallel spins. With the two compared states relaxed and with the full k-points, this state lies 119 meV per Pu below parallel spins. The list leaves out further states, from −74 up.", "In its magnetic order, a distortion strains the crystal by up to 0.9% and shifts atoms by up to 0.04 Å, which is averaged out in the structure that is given."]}}